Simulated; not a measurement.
{"material": "amorphous Si₅₁Sr₃₄Al₁₅ oxide", "family": "silicate glasses and oxynitrides", "design": {"base": "Si", "second": "Sr", "second_percent": 34, "third": "Al", "third_percent": 15, "fourth": null, "fourth_percent": 0, "nitrogen": 0}, "nominal_atomic_percent": {"Al": 5.8, "O": 61.32, "Si": 19.73, "Sr": 13.15}, "method": "One cell of this glass, which learned potentials quenched from the melt and DFT then relaxed. One cell's values scatter about the glass's. Springs kept the hot anions from pairing. So fast a quench leaves more disorder than a real glass has, and the composition may really crystallise or unmix. VASP then calculated the cells in r²SCAN+rVV10 at one k-point, without spin. A cell counts as relaxed if no force is over 0.15 eV/Å. A learned potential proposes how the ions follow a strain or a field, and directions in which it slides are pinned. That can leave one cell's modulus a fifth too high. The moduli are Voigt's averages, an upper bound. Neighbours are counted within 1.32 times the cation's usual distance to its three nearest anions, and their means are over the cations. The mean bond length averages each kind of bond's median. The formation energy is from the elements' crystals and molecules, whose runs had their own cutoff and k-meshes, with no correction. The electrons' responses are plain r²SCAN's. The spectrum is of independent electrons on a finer mesh, with the empty bands raised by HSE06's shift. Tauc's line is fitted where α is 30,000 to 200,000 per cm, and no gap is given where it ends well below the cells' lowest transitions. The index is at 633 nm, from ε∞ in a finite field, with that spectrum's dispersion.", "check_against_measurements": {"summary": "Against measurements on dense films and bulk glasses of oxides and oxynitrides, this method's mean error, and its root-mean-square error in a change, were: density 1% low and 5% (45 cases); Young's modulus 18% low and 21% (29 cases); index 1% high and 3% (34 cases); dielectric constant κ 3% low and 37% (76 cases); Tauc gap 13% low and 23% (31 cases, and 1 with no value). Over amorphous materials of all sorts, they were 1% high and 2% for 50 bond lengths, and 1% high and 13% for 53 coordination numbers. No formation energy or thermal conductivity was compared.", "properties": {"density": {"bar": "met", "least_change_taken_as_resolved": "12%"}, "Young's modulus": {"bar": "missed, with an error in a change of 21% (23% among films), against a bar of 11% and 64% for predicting no change", "least_change_taken_as_resolved": "26%"}, "refractive index": {"bar": "missed, with an error in a change of 4.1% among films, against a bar of 3.5% and 19% for predicting no change", "least_change_taken_as_resolved": "7%"}, "dielectric constant κ": {"bar": "missed, with an error in a change of 37% (45% among films), against a bar of 15% and 90% for predicting no change", "least_change_taken_as_resolved": "57%"}, "Tauc gap": {"bar": "missed, with an error in a change of 23%, against a bar of 9% and 39% for predicting no change", "least_change_taken_as_resolved": "26%"}, "mean bond length": {"bar": "missed, with an error in a change of 2.7% among films, against a bar of 2% and 22% for predicting no change", "least_change_taken_as_resolved": "4%"}, "mean coordination number": {"bar": "missed, with an error in a change of 13% (15% among films), against a bar of 10% and 69% for predicting no change", "least_change_taken_as_resolved": "17%"}}}, "atoms_in_the_cell": {"Al": 6, "O": 62, "Si": 20, "Sr": 13}, "density_g_per_cm3": 3.325, "youngs_modulus_gpa": 78.093, "mean_coordination": 5.0, "mean_bond_length_angstrom": 2.106, "formation_energy_ev_per_atom": -3.185, "static_dielectric_constant": 8.112, "refractive_index": 1.616, "tauc_gap_ev": 6.417, "bulk_modulus_gpa": 59.84, "shear_modulus_gpa": 30.446, "electronic_dielectric_constant": 2.572, "hse06_gap_between_levels_at_gamma_ev": 5.768, "failures": [], "structure_from_the_learned_potential": {"cubic_cell_side_angstrom": 11.278, "positions_angstrom": {"Al": [[10.271, 3.226, 2.805], [4.392, 8.485, 1.665], [6.755, 1.801, 7.956], [0.846, 3.165, 8.312], [3.283, 3.512, 0.099], [1.059, 8.316, 8.559]], "O": [[1.574, 3.793, 0.16], [6.518, 5.089, 1.896], [1.685, 8.738, 10.155], [8.127, 10.045, 2.79], [6.21, 2.967, 3.379], [3.954, 4.184, 9.897], [3.483, 9.651, 6.057], [3.952, 2.735, 4.744], [10.504, 7.737, 5.924], [3.445, 9.566, 0.587], [8.928, 1.46, 11.181], [10.05, 9.967, 4.583], [6.76, 2.581, 0.852], [8.06, 5.787, 5.149], [10.302, 10.74, 0.974], [5.856, 9.431, 1.721], [4.257, 1.321, 2.397], [4.677, 6.832, 1.148], [11.219, 4.607, 2.16], [3.431, 1.802, 11.148], [9.591, 10.627, 9.735], [4.278, 8.697, 9.571], [1.208, 6.361, 0.546], [7.716, 10.499, 0.343], [7.16, 2.232, 6.085], [8.213, 3.766, 10.222], [4.594, 5.647, 3.646], [5.524, 0.684, 4.485], [10.44, 3.166, 8.768], [0.978, 0.755, 11.251], [1.683, 0.231, 5.658], [1.042, 2.813, 6.621], [5.602, 3.268, 7.902], [7.925, 8.35, 4.675], [7.369, 9.601, 8.789], [10.823, 7.749, 3.286], [8.613, 3.705, 2.411], [1.72, 5.646, 5.832], [3.321, 8.504, 2.99], [8.023, 7.911, 1.038], [10.452, 4.837, 10.941], [5.733, 5.841, 8.978], [8.293, 7.558, 7.166], [1.87, 1.943, 9.018], [9.209, 5.466, 8.61], [5.916, 7.207, 6.019], [5.761, 0.451, 7.096], [6.621, 1.646, 9.77], [1.189, 9.718, 7.549], [7.753, 10.973, 5.279], [9.515, 9.896, 7.253], [10.644, 7.854, 8.537], [10.958, 1.787, 2.136], [3.775, 4.989, 7.381], [1.25, 9.018, 4.952], [1.315, 4.848, 8.44], [2.268, 7.15, 7.952], [1.182, 10.858, 2.352], [8.313, 0.821, 7.931], [4.03, 4.294, 1.443], [10.522, 3.254, 4.522], [3.03, 11.052, 9.725]], "Si": [[7.052, 3.563, 2.121], [9.162, 11.139, 11.188], [9.766, 8.292, 7.277], [4.878, 4.551, 8.618], [9.658, 4.32, 9.609], [8.573, 10.589, 8.444], [2.222, 5.623, 7.362], [10.999, 8.596, 4.605], [7.455, 9.327, 1.48], [7.661, 2.37, 10.762], [3.119, 9.52, 10.272], [7.491, 7.171, 5.754], [8.433, 9.848, 4.337], [0.264, 0.478, 1.434], [4.902, 1.994, 3.665], [0.516, 4.919, 0.63], [2.237, 1.099, 10.328], [6.594, 0.77, 5.7], [1.908, 9.992, 6.155], [4.885, 5.496, 2.084]], "Sr": [[8.925, 6.304, 2.664], [3.281, 1.618, 6.943], [3.512, 7.337, 4.993], [5.371, 9.187, 7.551], [5.292, 0.36, 0.391], [3.24, 6.511, 10.345], [1.708, 3.753, 4.334], [1.039, 8.555, 1.493], [7.675, 7.064, 9.691], [5.871, 4.463, 5.515], [10.6, 1.157, 5.961], [3.124, 10.794, 3.604], [10.23, 4.993, 6.388]]}}, "structure_relaxed_by_dft": {"cubic_cell_side_angstrom": 11.255, "positions_angstrom": {"Al": [[10.247, 3.218, 2.796], [4.382, 8.468, 1.665], [6.745, 1.8, 7.937], [0.836, 3.153, 8.302], [3.277, 3.49, 0.094], [1.04, 8.305, 8.552]], "O": [[1.57, 3.793, 0.141], [6.503, 5.086, 1.884], [1.68, 8.714, 10.144], [8.113, 10.062, 2.781], [6.192, 2.968, 3.377], [3.96, 4.157, 9.875], [3.48, 9.65, 6.065], [3.947, 2.722, 4.748], [10.482, 7.713, 5.922], [3.447, 9.557, 0.587], [8.913, 1.473, 11.161], [10.045, 9.94, 4.57], [6.73, 2.574, 0.849], [8.047, 5.771, 5.128], [10.278, 10.719, 0.988], [5.851, 9.401, 1.718], [4.238, 1.321, 2.385], [4.655, 6.82, 1.136], [11.185, 4.6, 2.151], [3.42, 1.783, 11.116], [9.6, 10.623, 9.713], [4.273, 8.646, 9.554], [1.209, 6.355, 0.56], [7.705, 10.479, 0.33], [7.15, 2.229, 6.062], [8.183, 3.775, 10.202], [4.575, 5.639, 3.639], [5.52, 0.672, 4.465], [10.413, 3.146, 8.77], [0.978, 0.726, 11.228], [1.671, 0.245, 5.646], [1.039, 2.824, 6.607], [5.601, 3.265, 7.879], [7.914, 8.326, 4.64], [7.369, 9.596, 8.777], [10.821, 7.711, 3.285], [8.595, 3.687, 2.397], [1.695, 5.627, 5.823], [3.306, 8.484, 2.987], [8.038, 7.899, 1.054], [10.423, 4.856, 10.91], [5.729, 5.844, 8.951], [8.256, 7.557, 7.142], [1.85, 1.916, 8.987], [9.185, 5.453, 8.561], [5.891, 7.191, 5.982], [5.749, 0.451, 7.085], [6.601, 1.634, 9.745], [1.173, 9.707, 7.547], [7.744, 10.94, 5.28], [9.505, 9.885, 7.231], [10.603, 7.841, 8.541], [10.953, 1.793, 2.127], [3.762, 4.983, 7.368], [1.259, 8.994, 4.958], [1.317, 4.83, 8.449], [2.241, 7.139, 7.936], [1.188, 10.835, 2.37], [8.317, 0.844, 7.913], [4.018, 4.278, 1.434], [10.492, 3.25, 4.513], [3.028, 11.013, 9.684]], "Si": [[7.032, 3.556, 2.114], [9.153, 11.128, 11.166], [9.734, 8.277, 7.27], [4.879, 4.546, 8.598], [9.629, 4.318, 9.583], [8.573, 10.586, 8.426], [2.205, 5.608, 7.353], [10.988, 8.567, 4.603], [7.452, 9.318, 1.479], [7.635, 2.371, 10.735], [3.121, 9.487, 10.249], [7.469, 7.158, 5.726], [8.426, 9.831, 4.323], [0.271, 0.471, 1.441], [4.892, 1.987, 3.656], [0.508, 4.914, 0.626], [2.229, 1.075, 10.295], [6.583, 0.763, 5.687], [1.901, 9.985, 6.156], [4.869, 5.486, 2.074]], "Sr": [[8.923, 6.281, 2.658], [3.29, 1.61, 6.935], [3.488, 7.317, 4.995], [5.375, 9.151, 7.541], [5.283, 0.356, 0.394], [3.199, 6.47, 10.326], [1.705, 3.738, 4.329], [1.032, 8.546, 1.489], [7.662, 7.057, 9.684], [5.856, 4.459, 5.501], [10.57, 1.164, 5.955], [3.129, 10.765, 3.612], [10.21, 4.984, 6.351]]}}, "run_times": ["melt and quench on the learned potential PET-MAD-S 1.6 (with VASP's single points, to correct its pressure), 6 runs (101 to 103 atoms): 5,427 to 7,263 s each on 4 vCPUs (AMD EPYC).", "r²SCAN+rVV10 relaxation in VASP, 6 runs (101 to 103 atoms): 361 to 793 s each on 16 vCPUs (AMD EPYC).", "r²SCAN response to a field in VASP, 4 runs (101 to 103 atoms): 675 to 1,826 s each on 16 vCPUs (AMD EPYC, Intel Xeon).", "r²SCAN+rVV10 force constants in VASP, 4 runs (101 to 103 atoms): 466 to 748 s each on 16 vCPUs (AMD EPYC, Intel Xeon).", "r²SCAN+rVV10 elastic constants in VASP, 5 runs (101 to 103 atoms): 977 to 1,746 s each on 16 vCPUs (AMD EPYC).", "HSE06 levels in VASP, 4 runs (101 to 103 atoms): 162 to 262 s each on 16 vCPUs (AMD EPYC, Intel Xeon).", "r²SCAN optical spectrum in VASP, 4 runs (101 to 103 atoms): 490 to 903 s each on 16 vCPUs (AMD EPYC, Intel Xeon).", "r²SCAN response to a field in VASP (again, by damped steps, as the Born charges had missed their sum rule) (103 atoms): 2,113 s on 16 vCPUs (Intel Xeon).", "r²SCAN+rVV10 elastic constants in VASP, with no result: 1,104 s on 16 vCPUs (AMD EPYC)."]}